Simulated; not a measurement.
{"formula": "SiC", "space_group": "P6_3mc", "property": "point defect", "of": {"defect": "Sn on C's site", "site": ["C", "2b", "1/3", "2/3", 0.4381]}, "method": {"name": "DD-RSH-CAM supercell at one k-point, with the atoms relaxed from where r²SCAN left them after a search in PBEsol, and corrected for its size, with r²SCAN's changes of energy in a larger supercell of 184 atoms", "program": "VASP 6.6.1, with our DFT code for the band gap and the permittivities, and pydefect 0.10.1 for the correction", "known_error": "This sort of defect wasn't checked systematically, but donors' levels deeper than 0.1 eV were 0.4 eV from measured ones on average, and anion vacancies' 0.2 eV; those tests had no larger supercell and no relaxation in the hybrid. This method failed a later check on impurities of many sorts, though it would have passed without the cases in Ge. It missed 6 of 24 measured levels, and we allowed at most a fifth. With each missed one put at a band edge, it was off by 19% of the gap on average, and a guess of mid-gap by 28%. That leaves out 82 more, which it hadn't settled or hadn't been run for. Of the 17 in hosts other than Ge it missed 3, and was off by 14%, against that guess's 25%."}, "notes": ["VASP then relaxed the perfect cell and eight of the defect's structures in DD-RSH-CAM, on the same lattice. The perfect cell's atoms hardly moved. The valence-band top is the perfect cell's highest level, moved by r²SCAN's step from its k-point to the true top, and the gap of 3.4 eV is DD-RSH-CAM's by our DFT code. DD-RSH-CAM's share of exact exchange falls from 100% at short range to 15% at long range, which is the inverse of the crystal's electronic permittivity, and is half way between at 0.3 Å.", "An electron that might trap itself beside it wasn't sought. Only the nearest neighbours are listed, so longer bonds may be left out. An element's sites are numbered in the order in which the structure lists them.", "The remaining notes are on the crystal's structure and ground state.", "A crystal with this formula and space group has been made, but this one began from another, predicted structure, and needn't have the same arrangement of atoms.", "The gap in r²SCAN is typically 20 to 30% too narrow, by our tests."], "caution": "Some of these results are doubtful; see the notes after them.", "values": {"host_band_gap_eV": 3.36, "stable_charges": [3, 2, 1, 0], "transition_levels": [{"charges": "+3/+2", "above_valence_band_eV": 0.26, "below_conduction_band_eV": 3.09}, {"charges": "+2/+1", "above_valence_band_eV": 0.58, "below_conduction_band_eV": 2.78}, {"charges": "+1/0", "above_valence_band_eV": 1.09, "below_conduction_band_eV": 2.27}], "capture_of_a_carrier": {"charge_before": 1, "captures": "electron", "zero_phonon_line_eV": 2.27, "relaxation_energy_eV": 0.38, "mean_phonon_energy_meV": 83, "huang_rhys_factor": 4.6, "classical_barrier_to_nonradiative_capture_eV": 2.34, "emission_peak_if_radiative_eV": 1.89, "emission_width_at_300_K_eV": 0.44}}, "structure": {"cell": {"a": 3.078, "c": 10.076}, "sites": [["Si", "2a", 0, 0, 0], ["Si", "2b", "1/3", "2/3", 0.2501], ["C", "2a", 0, 0, 0.1874], ["C", "2b", "1/3", "2/3", 0.4381]], "relaxed_in": "r²SCAN", "starting_structure": "a calculated one from the Alexandria database"}, "ground_state": {"method": "r²SCAN", "program": "our DFT code", "energy_above_hull_meV_per_atom": 0, "magnetic_order": "none"}, "notes_on_the_results": {"notes": ["Charges from +4 to −2 were calculated, in a supercell of 96 atoms whose images lie 10.1 Å apart. There, at one mean-value k-point, away from Γ, VASP relaxed 65 defect structures with PBEsol, and then, with r²SCAN, the best at each charge that the defect held. A relaxation stops, often at its first step in the second functional, once it is predicted to gain under 4 meV more in the first or 8 meV in the second, and that gain is counted. One that runs out of steps may have up to 50 meV left. The size correction (after Kumagai and Oba) uses a static permittivity of 9.8 to 10.4 by axis. Each of two sites of C had its own search through the charges. The numbers here are for the site C2, on which the defect costs least in r²SCAN, to within 0.1 eV, in mid-gap.", "With r²SCAN, VASP also relaxed the states that are stable or nearly so in a larger supercell, of 184 atoms whose images lie 13.0 Å apart, and corrected them likewise. That changed their energies by −0.21 eV at +4, −0.14 eV at +3, +0.02 eV at +2, −0.01 eV at +1 and −0.08 eV at 0. DD-RSH-CAM wasn't run in that cell, and its energies at those charges are given the same changes. A still larger cell might move a level by up to as much again, either way.", "As the Fermi level rises through the gap, the defect's charge goes from +3 to +2, then +1, then 0. (+3/+2) lies 0.26 eV above the valence-band top and 3.09 eV below the conduction-band bottom. (+2/+1) lies 0.58 eV above the valence-band top and 2.78 eV below the conduction-band bottom. (+1/0) lies 1.09 eV above the valence-band top and 2.27 eV below the conduction-band bottom. No negative state was found to be stable in the gap (though the crossing (0/−1) lies only 0.18 eV inside the conduction band).", "Counting from the valence-band top, the study from r²SCAN's energies, in HSE06's gap of 3.1 eV, has (+3/+2) at 0.28 eV; (+2/+1) at 0.58 eV; (+1/0) at 1.11 eV. That puts (+3/+2) 2.86 eV, (+2/+1) 2.56 eV and (+1/0) 2.03 eV below HSE06's conduction-band bottom.", "At a charge of 0, it has 4 Si at 2.28 to 2.31 Å, where C had 4 Si at 1.89 Å. At a charge of +1, with one unpaired electron and 38% of the atoms' spin on one Sn, it has 4 Si at 2.30 to 2.35 Å, where C had 4 Si at 1.89 Å. At a charge of +2, it has 4 Si at 2.31 to 2.41 Å, where C had 4 Si at 1.89 Å. At a charge of +3, with one unpaired electron and 41% of the atoms' spin on one Sn, it has 4 Si at 2.31 to 2.44 Å, where C had 4 Si at 1.89 Å.", "The defect's own relaxation in DD-RSH-CAM gained 0.05 eV at +4, 0.03 eV at +3, 0.02 eV at +2, 0.01 eV at +1, 0.00 eV at 0, 0.01 eV at −1 and 0.01 eV at −2.", "At a charge of +1 the defect can capture an electron from the conduction-band bottom, which frees 2.27 eV. The atoms then move, by 0.8 amu^½ Å in mass-weighted distance, and give 0.38 eV to phonons, so the emission peaks at 1.89 eV. Of that relaxation, 0.09 eV is the correction for the cell's size, mostly for the ions' polarisation beyond it. The motion and its forces are only those within the cell. By the forces that set off that motion, the phonons' mean energy is 83 meV, and so the Huang–Rhys factor is 4.6. That makes the band 0.42 eV wide at half its height in the cold, and 0.44 eV at 300 K. The two states' parabolas cross 2.3 eV up, which is the classical barrier to capture without light. Any error in DD-RSH-CAM's gap passes into these energies. Stiff modes rule the phonons' mean energy, so the Huang–Rhys factor is a lower bound. This hybrid's light wasn't checked against measurement.", "That near the valence-band top, and at so high a charge, (+3/+2) may not lie in the gap at all, given the error of the correction for the cell's size.", "The levels on the other site are only for information, and are from r²SCAN's energies in the first supercell, counted from HSE06's valence-band top. On C1 it costs 0.06 eV more in mid-gap, and has (+4/+3) at 0.01 eV; (+3/+2) at 0.40 eV; (+2/+1) at 0.70 eV; (+1/0) at 1.17 eV.", "In r²SCAN another spin lay about as low at a charge of +3 and +2. The hybrid wasn't run with that spin, so such a charge may be more stable than it seems here.", "The functionals r²SCAN, HSE06 and DD-RSH-CAM agree that this defect can turn positive (a donor level), and that it is stable at a charge of +3, +2, +1 and 0. A level counts here however deep it is, and needn't dope the crystal. Of the levels that can be compared, (+3/+2) differs most: r²SCAN, HSE06 and DD-RSH-CAM put it 9%, 3% and 8% of the way up their gaps, and differ by 6% of the gap. These results aren't independent: each hybrid starts from r²SCAN's structures and spins and tries no other charge, and r²SCAN takes HSE06's band edges.", "Across a series of dopants on C's site in this crystal, r²SCAN, HSE06 and DD-RSH-CAM mostly agree on the trend of the levels that all three give as values. Among 26 dopants, 612 pairs of those levels have the same charges and lie at least 5% of the gap apart in some functional, and all three put 551 of these pairs in the same order. That leaves out any level that one of them doesn't settle, on which they may agree less. On whether a dopant can turn positive, negative, both or neither anywhere in the gap, they agree for 20 of the 24 whose stable charges all three give."]}, "run_times": {"this_property": ["Our DFT code, r²SCAN DFPT permittivity and Born charges with their ground state (8 atoms, 192 k-points, further k-points of its own for the field's response): 10 s on 4 vCPUs (AMD EPYC).", "Our DFT code, RPA@r²SCAN dielectric matrix at one q-point with its ground state (8 atoms, 9 k-points, 742 empty bands, 150 eV screening cutoff): 9 s on 4 vCPUs (AMD EPYC).", "Our DFT code, DD-RSH-CAM single point (8 atoms, 192 k-points): 10 s on 16 vCPUs (AMD EPYC).", "Our DFT code, DD-RSH-CAM's screened stand-in single point with band energies (8 atoms, 192 k-points, bands at 2 k-points): 21 s on 16 vCPUs (AMD EPYC).", "Our DFT code, r²SCAN single point (8 atoms, 192 k-points): 10 s on 4 vCPUs (Intel Xeon).", "Our DFT code, HSE06 single point with band energies (8 atoms, 192 k-points, bands at 2 k-points): 10 s on 16 vCPUs (Intel Xeon).", "Our DFT code, r²SCAN single point with band energies (8 atoms, 300 k-points, bands at 4 k-points): 7 s on 4 vCPUs (Intel Xeon).", "Our DFT code, r²SCAN DFPT Γ-point phonons, permittivity and Born charges with their ground state (8 atoms, 192 k-points, further k-points of its own for the field's response): 13 s on 16 vCPUs (Intel Xeon).", "pydefect, finite-size charge corrections, 96 runs: 2 to 9 s each on 4 vCPUs (AMD EPYC), summing to 4.7 min.", "Its runs, timed or not, include those on the perfect crystal, and the semilocal search for the defect's structures."]}}